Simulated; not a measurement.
{"formula": "Cu5Cr2O10", "space_group": "P-1", "property": "altermagnetism and spin splitting", "method": {"name": "r²SCAN+U (U = 3 eV on Cu and 1 eV on Cr)", "program": "dft", "known_error": "Its classing of a given order agreed with a second analysis for all 137 antiferromagnets in our tests, so it is as sure as the calculated order and structure."}, "notes": ["The remaining notes are on the crystal's structure and ground state.", "In our tests on ten oxides and oxychlorides of divalent Cu, the gap in r²SCAN with a U missed measured ones by 0.4 eV on average, and was from 1.0 too narrow to 0.4 too wide.", "r²SCAN+U can choose the wrong magnetic order, or give one to a crystal that really has none."], "values": {"is_altermagnet": false, "largest_spin_moment_within_a_sphere_μB": 0.67}, "structure": {"cell": {"a": 5.253, "b": 5.305, "c": 7.805, "alpha": 89.86, "beta": 98.72, "gamma": 110.26}, "sites": [["Cu", "1a", 0, 0, 0], ["Cu", "2i", 0.2283, 0.1309, 0.6467], ["Cu", "2i", 0.4431, 0.7373, 0.9218], ["Cr", "2i", 0.1373, 0.4545, 0.287], ["O", "2i", 0.1265, 0.1748, 0.4029], ["O", "2i", 0.1721, 0.5072, 0.7382], ["O", "2i", 0.2269, 0.3837, 0.0904], ["O", "2i", 0.3004, 0.0325, 0.8856], ["O", "2i", 0.3815, 0.7315, 0.3665]], "relaxed_in": "r²SCAN+U (U = 3 eV on Cu and 1 eV on Cr)", "starting_structure": "a calculated one from the Open Quantum Materials Database"}, "ground_state": {"method": "r²SCAN+U", "program": "dft", "energy_above_hull_meV_per_atom": 71, "magnetic_order": "antiferromagnetic"}, "notes_on_the_results": {"notes": ["In the calculated order, spins are parallel out to 2.87 Å, and opposed in all of the Cu2–Cu2 pairs at 2.99 Å and in all of the Cu3–Cu3 pairs at 3.00 Å. An element's sites are numbered as they come in the structure. The real crystal's pattern can be another.", "It isn't an altermagnet, since a translation takes one spin's atoms to the other's, which makes the two spins' bands the same at every k-point. None of the orders that were searched is one."]}}